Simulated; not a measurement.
{"material": "amorphous Al₀.₅Ca₀.₅O₀.₉₁N₀.₂₃ on Si₃Ge", "family": "amorphous insulators on silicon, germanium and other cubic channels", "design": {"channel": "Si3Ge", "host": "Ca", "guest": "Al", "share": 0.5, "nitrogen": 0.2}, "what": "band alignment of amorphous Al₀.₅Ca₀.₅O₀.₉₁N₀.₂₃ and Si₃Ge(001), as the mean of 10 stacks", "method": "A stack is periodic, with two abrupt interfaces on Si₃Ge(001), and has no native oxide, interlayer or hydrogen. No fixed charge is added. The insulator has just enough extra anions to take the electrons of the faces' cut bonds. The channel is an unstrained, ordered cell of eight atoms, and not a random alloy. The insulator was melted and quenched between the faces by the learned potential PET-MAD, with every mass set to 25 u, under restraints that keep the channel whole, its back bonds free of anions, the anions apart and the film unpolarised. Then r²SCAN relaxed it for up to about eight steps at one k-point, with the channel's inner planes held, and lined up the two sides by the potentials at their atoms. The insulator's edges are medians over 6 cells of the glass alone, which PET-MAD quenched and r²SCAN relaxed. They are from PBE0 with 1/ε∞ of exact exchange, in one snapshot of PET-MAD's zero-point and 300 K vibrations. The channel's edges are HSE06's at r²SCAN's lattice, with the valence edge raised as spin–orbit coupling raises r²SCAN's. The code is our DFT code, but for the channel's lattice and spin–orbit shift and the glass's ε∞, which are VASP's. VASP is version 6.6.1, in our patched build r9 for the channel, and our patched build r10 for the permittivity. Stacks and cells of the glass are tested by their structures, with limits of our own, and those that fail are left out of the means. A stack fails if no chain of bonds leads through its insulator, if it holds a molecule of N₂, or if it partly crystallised. A cell of the glass fails for either of the last two reasons, and also counts as partly crystallised if neighbouring cations' bond-order vectors q₆ overlap by over 0.5 on average. One with a bond between two anions is also run in r²SCAN on 2×2×2 k-points, and fails unless it has a gap of at least 0.5 eV there. Any that fail several tests are counted under only one. The method's own check against measurements was made without these tests. PET-MAD gives forces in two ways, as the gradient of its energy and by a quicker direct prediction, which needn't agree with it. The glass alone was quenched with the gradient. The stacks, and the glasses in the method's own check against measurements, were quenched with the direct forces. On average, the middles of the stacks' films are 91% as dense as the glass. In 1 of the 10 stacks that count, the potential bends inside the channel as if that had lost electrons to the film. The optical permittivity is from r²SCAN in VASP.", "check_against_measurements": {"summary": "This method failed its check, against internal photoemission from one group on 12 channels and photoemission from seven groups on silicon. Between channels, a change in the insulator's conduction edge over the channel's valence edge was 0.68 eV off (root mean square), where 0.5 was allowed and predicting no change gives 0.70. A change of insulator was 0.69 eV off for electrons, against 0.64, and 0.87 for holes, against 0.92. Without silica, both were about twice as far off as predicting no change. Against internal photoemission, the conduction edges of insulators other than silica lay 0.5 eV too low on silicon, on average, and 0.5 eV too high on germanium. Barriers for holes were 0.7 eV too high on average, and Al₂O₃'s and HfO₂'s on silicon 0.9 to 2.3 eV too high. Nine of the alloy channels weren't compared, SiGe among them. The channel's gap, which the barrier for electrons subtracts, is unchecked, as are the density, the permittivity and the bonds.", "properties": {}}, "caveats": ["The potential feels no long-range field, and it sets where the ions near the interface end up, and so the interface's dipole. Melting eight pairs again in r²SCAN moved their mean barriers by up to 0.7 eV, and the standard errors leave that out.", "A stack has a gap if r²SCAN gives it over 0.3 eV at its one k-point. The others are averaged in, and the mean is unsound if they are the majority.", "By our own rule, a cell is partly crystallised if its cations' strongest Bragg peak is over half a perfect crystal's. Glassy ones have 0.15 to 0.4 of it, and some lie between.", "The hybrid's gaps of these glasses can miss those of real films by about 2 eV either way. Silica's is 9.9 eV against a measured 8.9 (Afanas'ev and Stesmans, 2000)."], "against_photoemission": "This very pair wasn't compared. In the check's Al₂O₃ on Si, the insulator's conduction edge over the channel's valence edge is 1.37 eV below the median of 4 series of measurements (whose values span 0.6 eV), and the barrier for holes is 1.87 eV above the median of 6 series of measurements (whose values span 1.0 eV). In the check's Al₂Hf₂O₇ on Si, the insulator's conduction edge over the channel's valence edge is 0.76 eV below one group's measured value, and the barrier for holes is 1.77 eV above one group's measured value. In the check's AlLaO₃ on Si, the insulator's conduction edge over the channel's valence edge is within 0.1 eV of one group's measured value, and the barrier for holes is 0.36 eV above what follows from that group's gap of the insulator. Nitrogen moves the valence edge, and this design may miss by another amount.", "percent_of_stacks_with_a_gap": 70.0, "channel_gap_ev": 0.915, "values": {"electron_barrier_ev": 1.662, "hole_barrier_ev": 2.157, "insulator_gap_ev": 4.734, "density_g_cm3": 2.921, "optical_permittivity": 3.241}, "standard_errors_of_sampling": {"electron_barrier_ev": 0.172, "hole_barrier_ev": 0.194, "insulator_gap_ev": 0.109, "density_g_cm3": 0.017, "optical_permittivity": 0.01}, "standard_deviation_between_stacks_ev": 0.479, "with_the_glass_edges_from": {"r2scan": {"electron_barrier_ev": 1.061, "hole_barrier_ev": 0.961}, "hse06": {"electron_barrier_ev": 1.273, "hole_barrier_ev": 1.57}, "dielectric_dependent_pbe0_at_rest": {"electron_barrier_ev": 1.768, "hole_barrier_ev": 2.261}}, "tests_of_the_structures": {"stacks": {"calculated": 10, "passed": 10}, "cells_of_the_glass": {"calculated": 6, "passed": 6}}, "definitions": "The barrier for holes is the channel's valence edge less the insulator's, and that for electrons is the insulator's conduction edge less the channel's. By our own rule, the glass's valence edge passes over one filled level for every 20 anions, which in oxides usually puts it 0.2 to 0.7 eV under the highest, and with nitrogen can put it further. Its conduction edge passes over up to as many empty levels that are spread over fewer than ten atoms.", "run_times": ["r²SCAN and HSE06 on the channel's crystal in our DFT code (8 atoms): 120 s on 16 vCPUs (Intel Xeon).", "melt and quench of the insulator on the channel with PET-MAD, 10 runs (239 atoms): 692 to 1,251 s each on 16 vCPUs (AMD EPYC, Intel Xeon).", "r²SCAN relaxation of the stack in our DFT code, 10 runs (239 atoms): 143 to 732 s each on 16 vCPUs (AMD EPYC, Intel Xeon).", "melt, quench and vibrations of the glass with PET-MAD, on its energy's gradient, 6 runs (124 atoms): 4,008 to 4,575 s each on 4 vCPUs (AMD EPYC).", "r²SCAN relaxation of the glass in our DFT code, 6 runs (124 atoms): 148 to 582 s each on 16 vCPUs (AMD EPYC, Intel Xeon).", "levels of the glass in our DFT code, once with HSE06 and twice with dielectric-dependent PBE0, 6 runs (124 atoms): 272 to 1,134 s each on 16 vCPUs (AMD EPYC, Intel Xeon)."]}